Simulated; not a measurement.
{"formula": "Ta2CrMn8Al", "space_group": "Cm", "property": "Bader charges", "method": {"name": "r²SCAN, with Bader's analysis of the density", "program": "our DFT code", "known_error": "In our tests on over 100 crystals, our DFT code's and VASP's mean charges of an element differed by 0.01 e in the median, and by about 0.3 e at most, in perchlorates, where our DFT code's match a calculation with all the electrons."}, "notes": ["Sites are numbered by element in the order of the structure's list, and are given only where an element's atoms differ by 0.05 e or more.", "A Bader charge is not an oxidation state: in a salt it's usually smaller, and in an alloy it also counts how the atoms share the space.", "Our own script averages the atoms' charges, and gives any maximum of the density on a bond between two like atoms of a non-metal or metalloid to those atoms.", "Electrons between the atoms, as in an electride, count as an atom's unless the density has a maximum there.", "The values leave out spin–orbit coupling.", "The remaining notes are on the crystal's structure and ground state.", "r²SCAN puts the magnetic metals Cr, Fe and Co too low in energy beside many of their compounds, so one that has been made can seem unstable, most of all where that element is among its competing phases.", "r²SCAN can give a metal moments that are too large, or that the real one lacks, and can choose the wrong order."], "structure": {"cell": {"a": 8.55, "b": 4.994, "c": 7.867, "beta": 90.43}, "sites": [["Ta", "2a", 0, 0, 0], ["Ta", "2a", 0.0156, 0, 0.3525], ["Cr", "2a", 0.3163, 0, 0.8647], ["Mn", "2a", 0.4974, 0, 0.1803], ["Mn", "2a", 0.6626, 0, 0.9284], ["Mn", "2a", 0.6787, 0, 0.4295], ["Mn", "2a", 0.8494, 0, 0.6883], ["Mn", "4b", 0.0819, 0.2476, 0.6724], ["Mn", "4b", 0.2594, 0.2483, 0.1772], ["Al", "2a", 0.3372, 0, 0.4934]], "relaxed_in": "r²SCAN", "starting_structure": "a calculated one, made by putting other elements into a structure from the Materials Project or the Crystallography Open Database and relaxing it with the learned potential PET-OMat"}, "values": {"mean_charges_e": {"Ta": 0.6, "Cr": 0.42, "Mn": -0.3, "Al": 0.76}, "charges_of_unlike_sites_e": {"Ta1": 0.64, "Ta2": 0.56, "Mn1": -0.27, "Mn2": -0.31, "Mn3": -0.4, "Mn4": -0.28, "Mn5": -0.25, "Mn6": -0.31}, "mean_basin_volumes_Å3": {"Ta": 16.5, "Cr": 13.5, "Mn": 13.7, "Al": 12.1}}, "ground_state": {"method": "r²SCAN", "program": "our DFT code", "energy_above_hull_meV_per_atom": 103, "magnetic_order": "antiferromagnetic"}, "notes_on_the_results": {"notes": ["The remaining notes are on the crystal's structure and ground state.", "The crystal's relaxation began in space group P3m1 with 12 atoms in the primitive cell, and didn't keep that symmetry."]}, "run_times": {"this_property": ["Our DFT code, r²SCAN single point with Bader charges (24 atoms, 280 k-points, spin-polarised): 3.7 min on 16 vCPUs (AMD EPYC)."]}}